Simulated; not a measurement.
{"material": "amorphous C₃₇Si₃₂N₃₁ at 2.604 g/cm³", "family": "covalent amorphous films", "design": {"base": "Si", "second": "C", "second_percent": 37, "third": "N", "third_percent": 31, "fourth": null, "fourth_percent": 0, "packing": 86}, "nominal_atomic_percent": {"C": 37.0, "N": 31.0, "Si": 32.0}, "method": "One cell of this glass, which learned potentials quenched from the melt and DFT then relaxed. One cell's values scatter about the glass's. Springs hindered gas molecules from forming while it was hot, and where there is Si they also hinder any O from bonding to C or H. The density is an input. So fast a quench leaves far more dangling bonds than a real film has, and the composition may really crystallise or unmix. VASP then calculated the cells in r²SCAN+rVV10 at one k-point, without spin. A cell counts as relaxed if no force is over 0.15 eV/Å. A learned potential proposes how the ions follow a strain or a field, and directions in which it slides are pinned. That can leave one cell's modulus a fifth too high. The moduli are Voigt's averages, an upper bound. Neighbours are counted within 0.4 Å of the sum of their covalent radii but not across four-membered rings, and their means are over the atoms other than hydrogen. The mean bond length averages each kind of bond's median, and leaves out bonds to hydrogen. The formation energy is from the elements' crystals and molecules, whose runs had their own cutoff and k-meshes, with no correction. The electrons' responses are plain r²SCAN's. The spectrum is of independent electrons on a finer mesh, with the empty bands raised by HSE06's shift. The index is at 633 nm, from ε∞ in a finite field, with that spectrum's dispersion. A defect's absorption can pull a cell's index below √ε∞.", "check_against_measurements": {"summary": "Against measurements on deposited films, at their measured densities, this method's mean error, and its root-mean-square error in a change, were: Young's modulus 15% high and 31% (9 cases, and 4 with no value); index 31% high and 76% (10 cases, and 7 with no value); dielectric constant κ 4% low and 23% (13 cases, and 1 with no value). Over amorphous materials of all sorts, they were 1% high and 2% for 50 bond lengths, and 1% high and 13% for 53 coordination numbers. The index did no better than predicting no change. No formation energy or thermal conductivity was compared.", "properties": {"Young's modulus": {"bar": "missed, with an error in a change of 31%, against a bar of 22% and 143% for predicting no change", "least_change_taken_as_resolved": "37%"}, "dielectric constant κ": {"bar": "missed, with an error in a change of 23%, against a bar of 15% and 40% for predicting no change", "least_change_taken_as_resolved": "27%"}, "mean bond length": {"bar": "missed, with an error in a change of 2.7% among films, against a bar of 2% and 22% for predicting no change", "least_change_taken_as_resolved": "4%"}, "mean coordination number": {"bar": "missed, with an error in a change of 13% (15% among films), against a bar of 10% and 69% for predicting no change", "least_change_taken_as_resolved": "17%"}}, "failed": {"refractive index": "an error in a change of 76%, against a bar of 3.5% and 18% for predicting no change"}}, "atoms_in_the_cell": {"C": 36, "N": 30, "Si": 31}, "density_g_per_cm3": 2.604, "youngs_modulus_gpa": 201.426, "mean_coordination": 3.34, "mean_bond_length_angstrom": 1.692, "formation_energy_ev_per_atom": -0.309, "pressure_gpa": -1.749, "bulk_modulus_gpa": 120.793, "shear_modulus_gpa": 82.411, "hse06_gap_between_levels_at_gamma_ev": 0.537, "failures": ["It gave no response to a field. Its gap in r²SCAN is under 0.25 eV, which is too narrow for a finite field."], "structure_from_the_learned_potential": {"cubic_cell_side_angstrom": 10.319, "positions_angstrom": {"C": [[3.307, 9.568, 1.97], [4.665, 1.722, 2.357], [1.927, 5.771, 5.856], [8.355, 8.789, 6.704], [10.159, 2.767, 6.09], [0.611, 7.873, 5.671], [0.518, 7.881, 9.984], [6.089, 4.943, 10.221], [8.487, 8.272, 5.389], [2.388, 0.179, 1.276], [4.592, 3.086, 0.31], [5.782, 3.785, 0.718], [3.999, 3.339, 9.376], [6.492, 3.254, 1.821], [1.327, 8.009, 2.062], [4.012, 2.137, 1.202], [0.904, 8.662, 0.836], [7.314, 7.865, 4.737], [5.6, 4.998, 8.911], [6.005, 2.122, 2.504], [1.905, 3.45, 8.049], [1.181, 10.031, 0.706], [9.502, 8.621, 7.527], [2.655, 2.975, 9.153], [4.898, 3.79, 8.286], [1.741, 7.005, 5.257], [7.095, 9.194, 7.297], [9.684, 7.241, 3.555], [0.428, 6.968, 2.658], [2.838, 1.464, 0.765], [2.139, 1.963, 10.004], [0.445, 8.257, 7.027], [9.776, 7.906, 4.823], [8.971, 2.829, 6.692], [5.495, 6.295, 8.181], [2.557, 8.378, 2.532]], "N": [[4.353, 1.132, 7.27], [8.761, 3.785, 9.32], [10.185, 1.299, 8.454], [3.523, 5.541, 3.551], [7.182, 1.476, 8.529], [8.336, 3.788, 4.307], [5.345, 9.96, 9.368], [3.347, 8.618, 8.252], [2.438, 6.352, 8.825], [5.658, 10.208, 4.106], [10.177, 1.662, 3.613], [5.019, 7.522, 0.184], [9.055, 4.576, 1.925], [7.615, 7.511, 1.508], [3.389, 3.257, 5.425], [4.668, 7.6, 4.356], [8.363, 10.276, 2.442], [7.814, 5.199, 6.92], [6.178, 9.81, 1.505], [8.129, 6.721, 9.332], [0.108, 5.655, 8.323], [6.639, 5.68, 3.139], [0.991, 4.229, 3.652], [3.021, 0.433, 4.753], [5.456, 5.263, 5.567], [6.185, 2.856, 6.188], [9.744, 1.99, 0.77], [0.775, 4.767, 0.628], [8.236, 9.461, 9.963], [5.846, 9.134, 6.737]], "Si": [[4.163, 7.16, 8.974], [5.774, 2.148, 7.703], [5.155, 5.937, 4.029], [3.04, 7.249, 3.891], [9.546, 1.159, 2.263], [3.062, 1.52, 5.991], [0.918, 6.035, 9.821], [1.606, 5.173, 7.564], [8.72, 5.323, 8.423], [7.015, 10.131, 8.949], [2.497, 4.534, 4.556], [7.779, 7.007, 3.156], [0.524, 1.146, 10.004], [8.739, 2.279, 8.394], [9.591, 3.738, 0.508], [1.066, 2.02, 7.24], [1.717, 8.023, 8.382], [4.056, 0.34, 3.478], [4.759, 3.878, 6.282], [10.05, 3.154, 4.291], [4.883, 9.205, 0.638], [7.65, 3.726, 5.886], [7.627, 4.283, 2.837], [6.43, 6.185, 6.66], [5.764, 8.755, 4.968], [4.529, 9.841, 7.857], [9.131, 8.153, 9.26], [7.725, 9.197, 1.247], [6.721, 6.686, 0.162], [6.677, 0.45, 2.865], [0.364, 5.171, 2.308]]}}, "structure_relaxed_by_dft": {"cubic_cell_side_angstrom": 10.319, "positions_angstrom": {"C": [[3.281, 9.579, 2.001], [4.651, 1.753, 2.43], [1.91, 5.771, 5.833], [8.362, 8.799, 6.689], [10.203, 2.786, 6.087], [0.611, 7.888, 5.632], [0.564, 7.868, 9.972], [6.095, 4.904, 10.25], [8.501, 8.312, 5.351], [2.384, 0.189, 1.296], [4.583, 3.078, 0.353], [5.786, 3.747, 0.751], [4.0, 3.329, 9.407], [6.489, 3.242, 1.85], [1.312, 8.015, 2.073], [3.983, 2.167, 1.269], [0.933, 8.652, 0.81], [7.351, 7.952, 4.644], [5.631, 4.942, 8.952], [5.99, 2.13, 2.566], [1.938, 3.462, 8.038], [1.167, 10.038, 0.724], [9.514, 8.636, 7.513], [2.654, 3.005, 9.19], [4.91, 3.765, 8.307], [1.76, 7.017, 5.24], [7.106, 9.178, 7.287], [9.669, 7.217, 3.535], [0.359, 6.982, 2.603], [2.825, 1.495, 0.825], [2.151, 1.992, 10.036], [0.444, 8.258, 7.0], [9.782, 7.943, 4.788], [8.99, 2.815, 6.684], [5.616, 6.337, 8.371], [2.542, 8.392, 2.532]], "N": [[4.389, 1.114, 7.245], [8.774, 3.775, 9.291], [10.229, 1.293, 8.43], [3.529, 5.544, 3.544], [7.193, 1.465, 8.512], [8.37, 3.79, 4.304], [5.347, 9.918, 9.363], [3.352, 8.6, 8.211], [2.442, 6.343, 8.805], [5.647, 10.211, 4.112], [10.197, 1.665, 3.588], [4.876, 7.535, 0.257], [9.033, 4.565, 1.895], [7.553, 7.488, 1.461], [3.391, 3.234, 5.388], [4.685, 7.608, 4.33], [8.349, 10.273, 2.421], [7.819, 5.227, 6.901], [6.161, 9.825, 1.492], [8.209, 6.678, 9.354], [0.111, 5.679, 8.294], [6.638, 5.65, 3.213], [0.986, 4.251, 3.621], [2.986, 0.38, 4.776], [5.327, 5.36, 5.676], [6.193, 2.912, 6.173], [9.736, 1.98, 0.749], [0.763, 4.747, 0.599], [8.229, 9.434, 9.956], [5.854, 9.083, 6.728]], "Si": [[4.131, 7.148, 9.02], [5.797, 2.151, 7.675], [5.153, 5.936, 4.067], [3.063, 7.252, 3.89], [9.554, 1.139, 2.248], [3.068, 1.498, 5.993], [0.915, 6.015, 9.802], [1.599, 5.14, 7.551], [8.749, 5.313, 8.401], [7.019, 10.127, 8.944], [2.495, 4.522, 4.522], [7.756, 6.99, 3.109], [0.54, 1.152, 9.992], [8.763, 2.261, 8.37], [9.58, 3.724, 0.482], [1.102, 2.039, 7.229], [1.728, 8.007, 8.336], [4.043, 0.34, 3.512], [4.724, 3.885, 6.303], [10.069, 3.148, 4.292], [4.854, 9.211, 0.651], [7.694, 3.728, 5.883], [7.639, 4.267, 2.848], [6.396, 6.168, 6.742], [5.783, 8.748, 4.944], [4.536, 9.825, 7.848], [9.147, 8.131, 9.252], [7.696, 9.173, 1.242], [6.639, 6.689, 0.001], [6.667, 0.449, 2.857], [0.327, 5.162, 2.262]]}}, "run_times": ["melt and quenches on learned NEPs in LAMMPS, and an anneal on PET-MAD-S 1.6, 6 runs (97 to 103 atoms): 3,397 to 5,916 s each on 4 vCPUs (AMD EPYC).", "r²SCAN+rVV10 relaxation in VASP, 6 runs (97 to 103 atoms): 253 to 1,750 s each on 16 vCPUs (AMD EPYC, Intel Xeon).", "r²SCAN response to a field in VASP, with no result, 3 runs: 46 to 92 s each on 16 vCPUs (AMD EPYC, Intel Xeon).", "r²SCAN+rVV10 elastic constants in VASP, 6 runs (97 to 103 atoms): 630 to 2,008 s each on 16 vCPUs (AMD EPYC, Intel Xeon).", "HSE06 levels in VASP, 4 runs (97 to 103 atoms): 79 to 771 s each on 16 vCPUs (AMD EPYC, Intel Xeon).", "r²SCAN optical spectrum in VASP, 4 runs (97 to 103 atoms): 459 to 1,199 s each on 16 vCPUs (AMD EPYC).", "r²SCAN response to a field in VASP (103 atoms): 1,562 s on 16 vCPUs (Intel Xeon).", "a step, with no result: 12,574 s on 16 vCPUs (AMD EPYC).", "r²SCAN+rVV10 force constants in VASP (103 atoms): 668 s on 16 vCPUs (AMD EPYC)."]}